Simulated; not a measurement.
{"formula": "PbInCrCl6", "space_group": "P312", "property": "relaxed structure and formation energy", "method": {"name": "r²SCAN+U+rVV10 (U = 1 eV on Cr)", "program": "dft", "known_error": "On oxides and halides with a U in our tests, it missed measured formation enthalpies by 0.03 eV per atom and volumes by 2% on average. Its competing phases and elements may have used any of our builds. Put on one zero, their energies agreed within 0.13 meV per atom in nine of ten, but about one magnetic run in fifty ended in another state."}, "notes": ["A learned potential took the relaxation's first steps, and DFT finished it. No distortion of lower symmetry was looked for, except any that an order of spins or orbitals brings, so the crystal may be unstable against one.", "The values with spin–orbit coupling rest on a further run, with no atom moved and the spins started along c. All the others leave it out. In our tests on four compounds of Pb, formation energies lay 0.12 eV per atom below measured enthalpies on average without the coupling, and 0.03 below with it.", "The hull is built from a list of measured and predicted phases of these elements, in the same method. Most of those were relaxed by a learned potential and then loosely by DFT, which in a few left the potential's cell as it was.", "The energies of the metals with a U, and of O₂, F₂ and Cl₂, each have a shift that is fitted to measured formation enthalpies.", "The formation energy is relative to fcc Pb, fcc In, Cr's fitted energy and Cl₂'s fitted energy.", "Our list of phases has no other structure of this formula, so none was compared.", "Its gap is called direct or indirect in the zone of the magnetic cell, which is twice as large as the crystal's primitive cell and folds its bands.", "In our tests on five chlorides and bromides, the gap in r²SCAN with a U was up to 1.5 eV too narrow.", "r²SCAN+U+rVV10 can choose the wrong magnetic order, or give one to a crystal that really has none."], "structure": {"cell": {"a": 6.935, "c": 6.287}, "sites": [["Pb", "1a", 0, 0, 0], ["In", "1d", "1/3", "2/3", 0.5], ["Cr", "1e", "2/3", "1/3", 0], ["Cl", "6l", 0.3883, 0.0588, 0.7776]], "relaxed_in": "r²SCAN+U+rVV10 (U = 1 eV on Cr)", "before_relaxation": {"source": "a calculated one from the Alexandria database", "space_group": "P312", "cell": {"a": 6.999, "c": 6.598}, "sites": [["Pb", "1a", 0, 0, 0], ["In", "1d", "1/3", "2/3", 0.5], ["Cr", "1e", "2/3", "1/3", 0], ["Cl", "6l", 0.3897, 0.0604, 0.7878]]}}, "values": {"formation_energy_eV_per_atom": -1.242, "energy_above_hull_meV_per_atom": 84, "band_gap_eV": 1.55, "gap_is_direct": false, "least_direct_gap_eV": 1.67, "density_g_per_cm3": 3.72, "volume_Å3_per_atom": 29.09, "magnetic_order": "antiferromagnetic", "kind_of_order_is_decided_in_this_method": true, "net_moment_μB_per_formula_unit": 0.0, "formation_energy_with_spin_orbit_eV_per_atom": -1.206, "band_gap_with_spin_orbit_eV": 1.54, "dimensions_of_bonding": 3, "is_polar": false, "nearest_neighbours_Å": {"Cr–Cl": 2.37, "Pb–Cl": 2.88, "In–Cl": 3.09}, "neighbours": {"Pb": "6 Cl at 2.88 Å [PbCl₆ octahedron, angles 72 to 98°]", "In": "6 Cl at 3.09 Å [InCl₆ octahedron, angles 81 to 98°]", "Cr": "6 Cl at 2.37 Å [CrCl₆ octahedron]", "Cl": "1 Cr at 2.37 Å, 1 Pb at 2.88 Å and 1 In at 3.09 Å"}, "lowest_mixture_of_other_formulas": [{"formula": "CrCl2", "space_group": "Pnnm", "share_of_atoms": 0.333, "formation_energy_eV_per_atom": -1.346, "structure_is_from": "the Materials Project"}, {"formula": "PbCl2", "space_group": "Pnma", "share_of_atoms": 0.333, "formation_energy_eV_per_atom": -1.389, "structure_is_from": "the Materials Project"}, {"formula": "InCl3", "space_group": "C2/m", "share_of_atoms": 0.185, "formation_energy_eV_per_atom": -1.377, "structure_is_by_analogy": true}, {"formula": "In7Cl9", "space_group": "Pa-3", "share_of_atoms": 0.148, "formation_energy_eV_per_atom": -1.074, "structure_is_from": "the Materials Project"}], "energy_above_that_mixture_meV_per_atom": 84}, "notes_on_the_results": {"notes": ["Through its 6 Cl, Pb shares edges with 3 Cr, and corners with 6 In. Through its 6 Cl, In shares corners with 6 Pb and 6 Cr. Through its 6 Cl, Cr shares edges with 3 Pb, and corners with 6 In.", "Occupations of the d shells' natural orbitals, out of 1 for each spin, with U = 1 eV on Cr: Cr, majority 0.98 × 3, 0.38 × 2 and minority 0.25 × 2, 0.08 × 3."]}, "run_times": {"relaxation_and_ground_state": ["The learned potential PET-OMat, first guess at the structure, which DFT may not use (9 atoms): 8 s on 4 vCPUs (AMD EPYC).", "r²SCAN+U+rVV10 single point, 5 runs: from 12 s (9 atoms, 36 k-points, light settings) to 26 s (9 atoms, 4×4×4 k-mesh, spin-polarised) on 4 vCPUs (Intel Xeon), summing to 1.7 min.", "r²SCAN+U+rVV10 single point, 2 runs (18 atoms, 32 k-points, spin-polarised, light settings): 11 to 20 s each on 16 vCPUs (Intel Xeon).", "r²SCAN+U+rVV10 relaxation, 4 runs (spin-polarised): from 18 s (9 atoms, 4×4×4 k-mesh, 7 steps) to 46 s (18 atoms, 96 k-points, 2 steps) on 16 vCPUs (Intel Xeon), summing to 1.7 min.", "r²SCAN+U+rVV10 single point with band energies, 4 runs (18 atoms, spin-polarised): from 18 s (96 k-points, bands at 51 k-points) to 82 s (96 k-points, bands at 27 k-points) on 16 vCPUs, summing to 2.7 min.", "r²SCAN+U+rVV10+SOC single point with band energies (18 atoms, 18 k-points, bands at 12 k-points): 40 s on 16 vCPUs (Intel Xeon).", "Together these used 97 vCPU-minutes."]}}